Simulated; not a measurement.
{"formula": "La2Pd4CuSi3", "space_group": "P-4m2", "property": "electric field gradients and quadrupole couplings", "method": {"name": "r²SCAN", "program": "our DFT code", "known_error": "In our tests on 74 crystals, 83 quadrupole couplings of various elements lay typically 10% from the measured ones, and within 25% four times in five, though small ones can be far off."}, "notes": ["The gradients are for atoms at rest. Vzz is the tensor's principal value of largest size. A coupling is the size of eQVzz/h, for the isotope's tabulated quadrupole moment Q (Stone, IAEA, INDC(NDS)-0833, 2021). A site's number counts its element's sites in the structure's order."], "caution": "Some of these results are doubtful; see the notes after them.", "values": {"sites": {"La": {"Vzz_1e21_V_per_m2": -4.43, "asymmetry": 0.02, "isotope": "139La", "quadrupole_coupling_size_MHz": 22.1, "highest_NQR_line_MHz": 4.73}, "Pd1": {"Vzz_1e21_V_per_m2": 2.74, "asymmetry": 0.0, "isotope": "105Pd", "quadrupole_coupling_size_MHz": 43.7, "highest_NQR_line_MHz": 13.1}, "Pd2": {"Vzz_1e21_V_per_m2": 2.71, "asymmetry": 0.0, "isotope": "105Pd", "quadrupole_coupling_size_MHz": 43.3, "highest_NQR_line_MHz": 13.0}, "Pd3": {"Vzz_1e21_V_per_m2": 8.47, "asymmetry": 0.59, "isotope": "105Pd", "quadrupole_coupling_size_MHz": 135, "highest_NQR_line_MHz": 38.3}, "Cu": {"Vzz_1e21_V_per_m2": 4.47, "asymmetry": 0.0, "Vzz_axis": "along c", "isotope": "63Cu", "quadrupole_coupling_size_MHz": 23.8, "highest_NQR_line_MHz": 11.9}, "Si1": {"Vzz_1e21_V_per_m2": -1.36, "asymmetry": 0.0}, "Si2": {"Vzz_1e21_V_per_m2": 0.34, "asymmetry": 0.86}}}, "structure": {"cell": {"a": 4.319, "c": 9.841}, "sites": [["La", "2g", 0, 0.5, 0.2582], ["Pd", "1a", 0, 0, 0], ["Pd", "1b", 0.5, 0.5, 0], ["Pd", "2g", 0, 0.5, 0.6282], ["Cu", "1c", 0.5, 0.5, 0.5], ["Si", "1d", 0, 0, 0.5], ["Si", "2g", 0, 0.5, 0.8744]], "relaxed_in": "r²SCAN", "starting_structure": "a calculated one from the Alexandria database"}, "ground_state": {"method": "r²SCAN", "program": "our DFT code", "energy_above_hull_meV_per_atom": 14, "magnetic_order": "none"}, "notes_on_the_results": {"notes": ["By Löwdin's projections, Cu's d orbitals hold 9.75 electrons, and dxy + dx²−y² − (dxz + dyz)/2 − dz² is +0.01, with z along the axis of Vzz. These counts move charge from anions to cations, so they compare only between sites with like neighbours, and to about 0.03 electron. A positive imbalance makes Vzz more positive, but uneven p orbitals, which aren't counted, often outweigh it.", "The gradient at Pd1, Pd2 and Pd3 is what is left of large parts that cancel. In our repeats of gradients over 0.3 × 10²¹ V/m² that passed our other checks, our DFT code's and VASP's sizes differed by over a quarter at 3 of 36 sites of Pd and 12 of 55 of Pt.", "At La, Pd1, Pd2, Pd3, Si1 and Si2, a coarser mesh of k-points may change the gradient by up to a quarter, or by 0.04 × 10²¹ V/m² where it is small.", "Where the asymmetry is near 1, Vzz's sign and axis say little."]}, "run_times": {"this_property": ["Our DFT code, r²SCAN single point with electric field gradients (10 atoms, 2,250 k-points): 34 s on 16 vCPUs (AMD EPYC).", "Our DFT code, r²SCAN single point with electric field gradients (10 atoms, 1,024 k-points): 62 s on 4 vCPUs (AMD EPYC).", "Our DFT code, r²SCAN single point (10 atoms, 486 k-points): 45 s on 4 vCPUs (AMD EPYC).", "Together these used 16 vCPU-minutes."]}}